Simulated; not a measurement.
{"formula": "Sc2TeS2", "space_group": "Immm", "property": "band gap", "method": {"name": "HSE06, without phonons or spin–orbit coupling, but for the values that name the coupling", "program": "dft", "known_error": "In our tests on 150 semiconductors to which it gave 1 to 4 eV, HSE06 missed the measured gap by 0.3 eV on average, and was up to about 1 eV too narrow in ionic ones."}, "notes": ["HSE06's band edges were sought on its k-mesh, at points where the ground state's bands lie at or near their edges, and where its own levels pointed to a narrower gap. So a place that symmetry doesn't fix is usually taken from those bands, and is only rough.", "The change that spin–orbit coupling makes to the gap is from HSE06 made self-consistent with it.", "In our tests on 16 gaps under 4 eV, HSE06 with the coupling was 0.2 eV narrower than measured on average, and it can be 1 eV narrower in an ionic crystal.", "Coordinates of k are in the reciprocal axes of the conventional cell."], "structure": {"cell": {"a": 3.899, "b": 5.079, "c": 12.535}, "sites": [["Sc", "4i", 0, 0, 0.1706], ["Te", "2b", 0, 0.5, 0.5], ["S", "4j", 0.5, 0, 0.3044]], "relaxed_in": "r²SCAN+rVV10", "starting_structure": "a calculated one, made by putting other elements into a structure from the Materials Project or the Crystallography Open Database and relaxing it with the learned potential PET-OMat"}, "values": {"band_gap_eV": 1.52, "gap_type": "indirect", "valence_top_at": "Γ", "conduction_bottom_at": "near k = (0.28, 0, 1)", "least_direct_gap_eV": 2.07, "least_direct_gap_at": "near k = (0.39, 0, 1)", "band_gap_with_spin_orbit_eV": 1.43, "least_direct_gap_with_spin_orbit_eV": 2.04}, "ground_state": {"method": "r²SCAN+rVV10", "program": "dft", "energy_above_hull_meV_per_atom": 25, "band_gap_eV": 1.04, "band_gap_with_spin_orbit_eV": 0.96, "magnetic_order": "none"}, "run_times": {"this_property": ["HSE06 single point with band energies, 2 runs (5 atoms): 44 s (144 k-points, bands at 6 k-points) and 91 s (40 k-points, bands at 1 k-point) on 16 vCPUs (AMD EPYC).", "HSE06+SOC single point with band energies (5 atoms, 40 k-points, bands at 1 k-point): 4.3 min on 16 vCPUs (AMD EPYC).", "Together these used 1.7 vCPU-hours."]}}